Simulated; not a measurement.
{"formula": "Ba2SmInSe5", "space_group": "Cmc2_1", "property": "relaxed structure and ground state", "method": {"name": "LDA", "program": "our DFT code", "in_general": "The crystal is relaxed with density functional theory in our DFT code, a plane-wave PAW code, using LDA, the local density approximation, with spin. DFT starts from a learned potential's guess (PET-MAD or PET-OMat) where that lies near the starting structure, and from the starting structure too where the guess goes far. A few collinear magnetic orders are tried wherever a moment survives, and the relaxation keeps the starting symmetry unless such an order lowers it. All this is at 0 K, for perfectly ordered crystals, without zero-point energy, spin–orbit coupling, a Hubbard U or long-range dispersion forces.", "caveats": ["Sm's empty 4f level may really lie below the conduction band, and narrow the gap.", "Holding 4f in the core can leave false steps in formation energy against La and Lu, which keep it in the valence. We haven't measured them in LDA. A frozen 4f shell overstates the lanthanides' contraction. In our r²SCAN tests against measured cells, insulators' volumes were typically 2% too large with Pr or Nd and 1 to 2% too small with Dy to Tm, against 0.5% too large with Y, La or Lu.", "Its PAW files were made for PBE, and in tests two programs' LDA formation energies typically differed by 0.01 eV per atom, and by 0.02 in oxides.", "Our PAW files hold the 4f electrons of Sm in the core, as those of a trivalent ion, so its 4f moments and levels are left out unless a method treats that shell by name."]}, "notes": ["Sm is calculated as trivalent, with its 4f electrons held in the core, so their moment and levels are left out. Its PAW file is pslibrary's, regenerated by Quantum ESPRESSO 7.5's atomic code with an added f projector that was set by agreement with VASP.", "Holding 4f in the core can leave false steps in formation energy against La and Lu, which keep it in the valence. We haven't measured them in LDA. A frozen 4f shell overstates the lanthanides' contraction. In our r²SCAN tests against measured cells, insulators' volumes were typically 2% too large with Pr or Nd and 1 to 2% too small with Dy to Tm, against 0.5% too large with Y, La or Lu. Sm's empty 4f level may really lie below the conduction band, and narrow the gap."], "values": {"volume_Å3_per_atom": 28.21, "density_g_per_cm3": 6.11, "formation_energy_eV_per_atom": -1.66, "band_gap_eV": 0.95, "least_direct_gap_eV": 0.95, "magnetic_order_without_4f_moments": "none"}, "structure": {"cell": {"a": 4.233, "b": 18.455, "c": 12.998}, "sites": [["Ba", "4a", 0, 0.1162, 0], ["Ba", "4a", 0, 0.1319, 0.3701], ["Sm", "4a", 0, 0.2114, 0.6681], ["In", "4a", 0, 0.4513, 0.2429], ["Se", "4a", 0, 0.0483, 0.6265], ["Se", "4a", 0, 0.2906, 0.0229], ["Se", "4a", 0, 0.3146, 0.3199], ["Se", "4a", 0, 0.3611, 0.6829], ["Se", "4a", 0, 0.4938, 0.92]], "relaxed_in": "LDA", "starting_structure": "a measured one from the Crystallography Open Database", "before_relaxation": {"space_group": "Cmc2_1", "cell": {"a": 4.287, "b": 18.805, "c": 13.25}, "sites": [["Ba", "4a", 0, 0.1162, 0], ["Ba", "4a", 0, 0.1312, 0.3675], ["Sm", "4a", 0, 0.2108, 0.6642], ["In", "4a", 0, 0.4486, 0.2447], ["Se", "4a", 0, 0.0481, 0.6324], ["Se", "4a", 0, 0.291, 0.0208], ["Se", "4a", 0, 0.3143, 0.3153], ["Se", "4a", 0, 0.3588, 0.6814], ["Se", "4a", 0, 0.4948, 0.9163]]}}, "measured": ["Measured at 153 K: a = 4.287 Å, b = 18.805 Å and c = 13.250 Å (Yin et al., Inorganic Chemistry, 2012; COD 4329520). The relaxed volume is 4.9% smaller. In the measured cell, the relaxed fractional coordinates put every atom within 0.10 Å of its measured place."], "notes_on_the_results": {"notes": ["Relaxed Ba₂SmInSe₅: space group Cmc2_1, 18 atoms in the primitive cell, 28.21 Å³ per atom, 6.11 g/cm³", "Neighbours: Ba1 and Ba2 have 8 Se at 3.21 to 3.67 Å. Sm has 6 Se at 2.77 to 3.06 Å [SmSe₆ octahedron, uneven bonds, angles 82 to 97°]. In has 4 Se (1 at 2.51, 2 at 2.60 and 1 at 2.71 Å) [InSe₄, with angles of 92, 103, 109 and 122°]. Se1 has 2 In at 2.60 Å (109° apart), 1 Sm at 3.06 Å and 2 Ba at 3.45 and 3.67 Å. Se2 has 2 Sm at 2.84 Å (97° apart) and 3 Ba (1 at 3.23 and 2 at 3.24 Å). Se3 has 1 In at 2.71 Å, 2 Sm at 2.93 Å and 3 Ba (2 at 3.40 and 1 at 3.44 Å). Se4 has 1 Sm at 2.77 Å and 4 Ba (2 at 3.21 and 2 at 3.23 Å). Se5 has 1 In at 2.51 Å and 4 Ba (2 at 3.21 and 2 at 3.27 Å). The shortest Sm–In distance is 3.80 Å.", "Formation energy: −1.660 eV per atom, from bcc Ba (space group Im-3m), rhombohedral Sm (space group R-3m), tetragonal In (space group I4/mmm) and trigonal Se (space group P3_121).", "Magnetism: no moments survive from a start with parallel spins. Sm's 4f moment is left out, since its 4f electrons are held in the core.", "Band gap (LDA): 0.95 eV, direct, at Γ."]}, "run_times": {"this_calculation": ["The learned potential PET-OMat, first guess at the structure, which DFT may not use (18 atoms): 9 s on 4 vCPUs (AMD EPYC).", "Our DFT code, LDA single point, 2 runs (18 atoms): 90 s (80 k-points) and 92 s (20 k-points, spin-polarised) on 4 vCPUs (Intel Xeon).", "Our DFT code, LDA relaxation (18 atoms, 20 k-points, 8 steps): 4.3 min on 4 vCPUs (Intel Xeon).", "Our DFT code, LDA relaxation (18 atoms, 40 k-points, 2 steps): 15 s on 16 vCPUs (AMD EPYC).", "Our DFT code, LDA single point with band energies (18 atoms, 80 k-points, bands at 69 k-points): 36 s on 16 vCPUs (AMD EPYC).", "Our DFT code, LDA single point with band energies (18 atoms, 80 k-points, bands at 4 k-points): 1.8 min on 4 vCPUs (Intel Xeon).", "Together these used 51 vCPU-minutes."]}}